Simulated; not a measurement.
{"formula": "Sc3Cu2Ga3", "space_group": "Cmcm", "property": "optical response and colour of a metal", "method": {"name": "r²SCAN", "program": "dft", "known_error": "In our tests on 21 metals, its reflectance near 633 nm missed the measured one by 4 percentage points in the median, but by 19 to 28 in copper, TiN and AuAl₂, and in an earlier test by 38 in VN."}, "notes": ["The spectrum is that of independent particles, without local fields or spin–orbit coupling. The free electrons' damping isn't calculated, but taken as 0.1 eV. The transitions between bands are smeared by 0.1 eV, and their lifetimes, which would smooth peaks and dips, are left out.", "A reflectance is a flat surface's at normal incidence, and the colour is that of its mirror reflection in daylight. They and ε are means over polarisations. The film is free-standing and has that mean ε, and the sunlight is AM1.5G. The sphere is far smaller than the wavelength, and a value for a range is a mean over photon energy.", "r²SCAN puts the filled d bands of Cu too high, so any transitions from them begin too low, in a true metal by some tenths of an eV.", "The lowest plasmon is taken as the first energy at which ε₁ rises through zero with an ε₂ under 2, or under 5 if that zero is sharp. The strongest peak of energy loss can lie far higher. Over 8 eV ε₁ often grazes zero, so the plasmon can be many eV wide, and another zero could have counted. Its energy hasn't been tested against measurement."], "values": {"unscreened_plasma_energy_of_free_electrons_eV": 3.27, "least_unscreened_plasma_energy_over_polarisations_eV": 2.7, "polarisation_of_plasmon_and_onset": "along a", "lowest_plasmon_eV": 14.17, "interband_onset_eV": null, "reflectance_percent": {"450 nm": 42, "550 nm": 48, "633 nm": 53, "650 nm": 54}, "permittivity_at_633_nm": {"ε1": -3.4, "ε2": 14}, "interband_ε2": {"0.5 eV": 60, "0.75 eV": 56, "1 eV": 44, "1.25 eV": 30, "1.5 eV": 21, "2 eV": 13, "3 eV": 10, "5 eV": 9.4}, "plasmonic_quality_−ε1/ε2_at_633_nm": 0.24, "colour_CIELAB": {"L*": 75, "a*": 2, "b*": 7, "C*": 7}, "sunlight_absorbed_by_an_opaque_piece_percent": 43, "daylight_through_a_10_nm_film_percent": 35, "width_of_hyperbolic_range_eV": 0.0, "absorption_of_a_small_sphere_in_water_um2_per_um3": {"400 to 700 nm": 21, "700 to 1350 nm": 5.9}, "mean_interband_ε2_from_800_to_2500_nm": 42}, "structure": {"cell": {"a": 4.114, "b": 9.873, "c": 13.617}, "sites": [["Sc", "4c", 0, 0.143, 0.25], ["Sc", "8f", 0, 0.4127, 0.1095], ["Cu", "8f", 0, 0.2934, 0.6021], ["Ga", "4c", 0, 0.8519, 0.25], ["Ga", "8f", 0, 0.1175, 0.0395]], "relaxed_in": "r²SCAN", "starting_structure": "a calculated one from the Alexandria database"}, "ground_state": {"method": "r²SCAN", "program": "dft", "energy_above_hull_meV_per_atom": 17, "magnetic_order": "none"}, "notes_on_the_results": {"notes": ["The free electrons' plasma energy is 3.27 eV (4.1 along a, 2.9 along b and 2.7 along c). The plasmon is given for light polarised along a, where the crystal conducts best. That polarisation's ε₁ first rises through zero at 2.00 eV, but with an ε₂ of 13 that is too damped to count as a plasmon. The lowest zero that is sharp, or has little loss, is the plasmon at 14.17 eV.", "Up to 8 eV, the mean ε₂ of the transitions between bands has a local peak of 11 at 4.0 eV. For light polarised along a, the ε₂ of the transitions between bands is already over 1 at 0.3 eV, the lowest energy that is looked at, so no onset is given. A clear window, in which it stays under 1 just above the plasmon, is looked for only where the plasmon lies under 5 eV.", "At 633 nm, by axis, ε is −0.27 + 13i along a, −5.6 + 16i along b and −4.3 + 13i along c. Depending on the polarisation, it reflects 47% along a, 58% along b and 54% along c, a contrast of 11 points.", "The absorption of a small sphere of it in water has no strong, clear peak between 0.5 and 5 eV, but rises to 52 μm² per μm³ by 5 eV. The sphere's plasmon needs ε₁ near −3.5 and a small ε₂.", "From 2.00 eV to 3.20 eV, ε₁ is negative for one polarisation and positive for another, and that is the widest of several such stretches. But to count as hyperbolic it has to be larger in size than ε₂ in both, and no such range is 0.05 eV wide. Within that stretch it comes nearest at 2.55 eV, where ε is 2.1 + 11i along a, −1.8 + 9.4i along b and 0.68 + 11i along c."]}, "run_times": {"this_property": ["r²SCAN single point with independent-particle optics (16 atoms, 288 k-points, 144-point k-mesh for the optics, 224 bands, k·p interpolation between the k-points): 71 s on 16 vCPUs (AMD EPYC)."]}}